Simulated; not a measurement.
{"formula": "Zr2TlC", "space_group": "P6_3/mmc", "property": "surface energy and work function", "of": {"face": "(1 0 -1 0)", "termination": "Tl (out of Zr2Tl), with 2 Zr (out of Zr2Tl) at 0.98 Å and 2 C at 1.95 Å beneath it as cut"}, "method": {"name": "r²SCAN on a slab", "program": "dft", "known_error": "In our r²SCAN tests, work functions were 0.2 eV too low on average and up to 0.7 (37 faces of 16 crystals), and five elements' mean surface energies within 21% of measurement; compounds' are untested."}, "notes": ["The surface stress is rough: in our test on one face of a metal, it went from 0.8 to 1.9 N/m with the mesh and the thickness.", "The cut isn't flat, but goes round some atoms.", "The cut breaks 23.7 Zr–Zr (3.14 to 3.38 Å), 7.9 Tl–Tl (3.38 Å), 7.9 Zr–C (2.31 Å) and 7.9 Zr–Tl (3.19 Å) bonds per nm², for the two new faces together.", "The slab is bare and stoichiometric. A learned potential (PET-OMat) chose its cut and starting positions, from which r²SCAN relaxed it. A reconstruction may have been missed, and no other thickness was tried.", "The values leave out spin–orbit coupling."], "values": {"surface_energy_J_per_m2": 1.7, "work_function_eV": 3.68, "tensile_surface_stress_averaged_over_directions_N_per_m": 1.7, "outer_atoms_move_out_from_slab_middle_A": {"Tl": -0.08}}, "structure": {"cell": {"a": 3.38, "c": 14.995}, "sites": [["Zr", "4f", "1/3", "2/3", 0.5819], ["Tl", "2c", "1/3", "2/3", 0.25], ["C", "2a", 0, 0, 0]], "relaxed_in": "r²SCAN", "starting_structure": "a calculated one from the Materials Project", "slab": {"atoms": 32, "thickness_A": 11.7, "surface_cell": {"a": 3.38, "b": 15.0, "gamma": 90.0}}}, "ground_state": {"method": "r²SCAN", "program": "dft", "energy_above_hull_meV_per_atom": 0, "magnetic_order": "none"}, "run_times": {"this_property": ["The learned potential PET-OMat, first guess at the structure, which DFT may not use (8 atoms): 9 s on 4 vCPUs (Intel Xeon).", "The learned potential PET-OMat, screening and relaxations of candidate slabs, 3 runs (at most 112 atoms): from 47 s (1 face) to 2.6 min (14 faces) on 16 vCPUs (Intel Xeon), summing to 4.5 min.", "r²SCAN relaxation in a fixed cell, 2 runs (cell with vacuum, 4 steps): 27 s (8 atoms, 121 k-points) and 4.6 min (32 atoms, 33 k-points) on 4 vCPUs.", "r²SCAN relaxation in a fixed cell (32 atoms, 33 k-points, cell with vacuum, 6 steps): 6 s on one H100 GPU.", "r²SCAN single point, 6 runs: from 11 s (8 atoms, 1,280 k-points) to 5.5 min (32 atoms, 64 k-points, cell with vacuum) on 4 vCPUs, summing to 12 min.", "Together these used 2.3 vCPU-hours and 6 s of an H100.", "These runs were for 3 cuts of its faces together."]}}